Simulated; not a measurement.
{"formula": "BiIn2SbO8", "space_group": "Cmmm", "property": "band gap", "method": {"name": "HSE06, without phonons or spin–orbit coupling, but for the values that name the coupling", "program": "dft", "known_error": "In our tests on 31 oxides and halides of Zn, Cd, Ga, In, Ge, Sn or Sb, HSE06's gap was nearly always narrower than the measured one, by 0.55 eV on average."}, "notes": ["The change that spin–orbit coupling makes to the gap is from HSE06 made self-consistent with it."], "structure": {"cell": {"a": 6.72, "b": 6.997, "c": 6.54}, "sites": [["Bi", "2a", 0, 0, 0], ["In", "4l", 0, 0.5, 0.2563], ["Sb", "2d", 0, 0, 0.5], ["O", "4g", 0.3039, 0, 0], ["O", "4h", 0.2911, 0, 0.5], ["O", "8n", 0, 0.1865, 0.2625]], "relaxed_in": "r²SCAN", "starting_structure": "a calculated one from the Alexandria database"}, "values": {"band_gap_eV": 1.33, "gap_type": "direct", "valence_top_at": "Γ", "conduction_bottom_at": "Γ", "least_direct_gap_eV": 1.33, "band_gap_with_spin_orbit_eV": 1.37, "least_direct_gap_with_spin_orbit_eV": 1.37}, "ground_state": {"method": "r²SCAN", "program": "dft", "energy_above_hull_meV_per_atom": 31, "band_gap_eV": 0.31, "band_gap_with_spin_orbit_eV": 0.34, "magnetic_order": "none"}, "notes_on_the_results": {"notes": ["The coupling changes the ground state's gap, and its direct gaps on average, by so little that the bands are taken not to be inverted by it."]}, "run_times": {"this_property": ["HSE06 single point with band energies (12 atoms, 108 k-points, bands at 3 k-points): 30 s on 16 vCPUs (AMD EPYC).", "HSE06+SOC single point (12 atoms, 108 k-points): 2.3 min on 16 vCPUs (AMD EPYC).", "Together these used 45 vCPU-minutes."]}}